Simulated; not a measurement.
{"formula": "Sr2AgAuO4", "space_group": "C2/m", "property": "surface energy and band edges", "of": {"face": "(2 0 1)", "termination": "O, with Sr2AgAuO2 at 0.59 Å beneath it as cut"}, "method": {"name": "r²SCAN on a slab, with HSE06 for the band edges that are marked so", "program": "dft", "known_error": "In our tests on ten faces, ionisation energies were on average 0.4 eV off in HSE06 and 0.8 in r²SCAN, and up to 1.1 and 1.7 too low (MgO), and seven faces' affinities 0.3 and 0.4 eV off on average, and up to 0.9 and 1.2; the surface energy is untested."}, "notes": ["The band edges given are the crystal's own.", "The surface stress is rough: in our test on one face of a metal, it went from 0.8 to 1.9 N/m with the mesh and the thickness.", "The cut breaks 8.1 Sr–O (2.55 Å) and 4.0 Au–O (2.03 Å) bonds per nm², for the two new faces together.", "The slab is bare and stoichiometric. A learned potential (PET-OMat) chose its cut and starting positions, from which r²SCAN relaxed it, with its middle held. A reconstruction may have been missed.", "The values leave out spin–orbit coupling.", "The remaining notes are on the crystal's structure and ground state.", "r²SCAN puts Cu's and Ag's filled d levels too high, so such a compound's gap is typically 0.8 to 1.5 eV too narrow, and can close."], "caution": "Some of these results are doubtful; see the notes after them.", "values": {"surface_energy_J_per_m2": 0.94, "ionisation_energy_eV": 4.34, "electron_affinity_eV": 2.64, "ionisation_energy_hse06_eV": 4.87, "electron_affinity_hse06_eV": 2.28, "work_function_eV": 3.91, "gap_at_face_eV": 0.0, "tensile_surface_stress_averaged_over_directions_N_per_m": 0.6, "outer_atoms_move_out_from_slab_middle_A": {"O": -1.05}}, "structure": {"cell": {"a": 7.261, "b": 9.529, "c": 3.612, "beta": 91.42}, "sites": [["Ag", "2a", 0, 0, 0], ["Sr", "4f", 0.25, 0.25, 0.5], ["Au", "2b", 0, 0.5, 0], ["O", "4g", 0, 0.2855, 0], ["O", "4i", 0.2509, 0, 0.73]], "relaxed_in": "r²SCAN", "starting_structure": "a calculated one, made by putting other elements into a structure from the Materials Project or the Crystallography Open Database and relaxing it with the learned potential PET-OMat", "slab": {"atoms": 56, "thickness_A": 17.7, "surface_cell": {"a": 7.04, "b": 7.04, "gamma": 85.2}}}, "ground_state": {"method": "r²SCAN", "program": "dft", "energy_above_hull_meV_per_atom": 22, "magnetic_order": "none"}, "notes_on_the_results": {"notes": ["Relaxing forms new Ag–O bonds of 2.17 Å.", "It moves O atoms by up to 1.1 Å, so the values are of a face that has rearranged, and may no longer end as it was cut.", "The surface energy isn't converged with thickness: a thinner slab gives 0.77 J/m².", "The face has states of its own at the Fermi level. Moments or a larger reconstruction could open a gap and lower the energy.", "HSE06 was run on a mesh that is coarse for a slab with no gap, so its band edges are less sure.", "The surface stress isn't converged with thickness: a thinner slab gives 0.9 N/m."]}, "run_times": {"this_property": ["The learned potential PET-OMat, first guess at the structure, which DFT may not use (8 atoms): 6 s on 4 vCPUs (AMD EPYC).", "The learned potential PET-OMat, screening and relaxations of candidate slabs, 3 runs (at most 128 atoms): from 33 s (1 face) to 4.6 min (12 faces) on 16 vCPUs, summing to 6.9 min.", "r²SCAN relaxation in a fixed cell, 9 runs (cell with vacuum): from 16 s (40 atoms, 9 k-points, 6 steps) to 1.7 min (56 atoms, 36 k-points, 6 steps) on 16 vCPUs, summing to 6.8 min.", "r²SCAN single point, 12 runs: from 12 s (40 atoms, 9 k-points, cell with vacuum) to 1.7 min (40 atoms, 64 k-points, cell with vacuum) on 16 vCPUs, summing to 7.1 min.", "r²SCAN single point, 6 runs: from 12 s (8 atoms, 108 k-points) to 30 s (48 atoms, 4 k-points, cell with vacuum) on 4 vCPUs (Intel Xeon), summing to 2.1 min.", "r²SCAN single point with band energies, 4 runs (cell with vacuum): from 34 s (64 atoms, 9 k-points, bands at 20 k-points) to 2.1 min (40 atoms, 32 k-points, bands at 35 k-points) on 16 vCPUs, summing to 5.5 min.", "r²SCAN single point with band energies, 2 runs (8 atoms, bands at 1 k-point): 7 s (54 k-points) and 9 s (96 k-points) on 4 vCPUs (Intel Xeon).", "HSE06 single point with band energies (8 atoms, 96 k-points, bands at 4 k-points): 28 s on 16 vCPUs (AMD EPYC).", "HSE06 single point, 4 runs (cell with vacuum): from 51 s (24 atoms, 15 k-points) to 2.2 min (40 atoms, 9 k-points) on 16 vCPUs (Intel Xeon), summing to 4.9 min.", "Together these used 8.6 vCPU-hours.", "These runs were for 4 cuts of its faces together."]}}